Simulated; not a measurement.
{"formula": "V2PtC", "space_group": "R-3m", "property": "Bader charges", "method": {"name": "r²SCAN, with Bader's analysis of the density", "program": "our DFT code", "known_error": "In our tests on over 100 crystals, our DFT code's and VASP's mean charges of an element differed by 0.01 e in the median, and by about 0.3 e at most, in perchlorates, where our DFT code's match a calculation with all the electrons."}, "notes": ["A Bader charge is not an oxidation state: in a salt it's usually smaller, and in an alloy it also counts how the atoms share the space.", "Our own script averages the atoms' charges, and gives any maximum of the density on a bond between two like atoms of a non-metal or metalloid to those atoms.", "Electrons between the atoms, as in an electride, count as an atom's unless the density has a maximum there.", "The values leave out spin–orbit coupling."], "values": {"mean_charges_e": {"V": 1.37, "Pt": -0.96, "C": -1.78}, "mean_basin_volumes_Å3": {"V": 8.6, "Pt": 19.6, "C": 10.1}}, "structure": {"cell": {"a": 2.874, "c": 19.692}, "sites": [["V", "6c", 0, 0, 0.2227], ["Pt", "3a", 0, 0, 0], ["C", "3b", 0, 0, 0.5]], "relaxed_in": "r²SCAN", "starting_structure": "a calculated one from the Alexandria database"}, "ground_state": {"method": "r²SCAN", "program": "our DFT code", "energy_above_hull_meV_per_atom": 32, "magnetic_order": "none"}, "run_times": {"this_property": ["Our DFT code, r²SCAN single point with Bader charges (4 atoms, 5,488 k-points): 18 s on 4 vCPUs (AMD EPYC)."]}}